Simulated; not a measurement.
{"formula": "Pt2GaCrO8", "space_group": "Cmmm", "property": "magnetocrystalline anisotropy and orbital moments", "method": {"name": "r²SCAN with spin–orbit coupling, by second variation with a local stand-in for r²SCAN's exchange–correlation kernel in the spins' response", "program": "dft", "known_error": "On 20 ferromagnetic metals in our tests, given their measured structures and orders, it had the measured easy direction for 15 and the anisotropy constant within a factor of two for 10, but another order can reverse its sign."}, "notes": ["The finest k-mesh has 2,880 points, with 78 empty bands and a smearing of 0.1 eV.", "An element's sites are numbered as they come in the structure.", "The remaining notes are on the crystal's structure and ground state.", "Without a U, r²SCAN can turn an insulating oxide or halide with moments into a metal.", "r²SCAN can give a metal moments that are too large, or that the real one lacks, and can choose the wrong order."], "structure": {"cell": {"a": 6.321, "b": 6.376, "c": 6.112}, "sites": [["Pt", "4k", 0, 0, 0.2512], ["Ga", "2b", 0.5, 0, 0], ["Cr", "2c", 0.5, 0, 0.5], ["O", "4i", 0, 0.1949, 0], ["O", "4j", 0, 0.2005, 0.5], ["O", "8o", 0.311, 0, 0.2567]], "relaxed_in": "r²SCAN", "starting_structure": "a calculated one, made by putting other elements into a structure from the Materials Project or the Crystallography Open Database and relaxing it with the learned potential PET-OMat"}, "values": {"anisotropy_constant_MJ_per_m3": null}, "ground_state": {"method": "r²SCAN", "program": "dft", "energy_above_hull_meV_per_atom": 25, "magnetic_order": "ferromagnetic"}, "notes_on_the_results": {"notes": ["None of the figures below is given as a value, since it is an oxide or a halide that comes out as a metal, which is often false and then spoils the anisotropy.", "Spin–orbit coupling is added to the collinear state by second variation. In r²SCAN the spin moments within atomic spheres are Pt −0.11, Cr 1.67, O1 −0.05, O2 −0.09, O3 −0.07 μB. The net spin moment gives μ₀M = 0.11 T.", "The easiest direction comes out as a. Spins along b cost 1.53 meV per magnetic atom more, and along c, the hardest, 1.93. The barrier between the first two is K = 1.99 MJ/m³, to within about 0.35 from the k-points and their smearing.", "Orbital moments within atomic spheres, in second variation, with the spins along a and then along b, and positive where parallel to the atom's spin: Pt 0.057 and −0.010; Cr −0.037 and −0.025; O1 0.001 and 0.008; O2 0.001 and 0.008; O3 0.009 and 0.002 μB."]}, "run_times": {"this_property": ["r²SCAN single point with force-theorem magnetic anisotropy, 2 runs (12 atoms, 360 k-points, spin-polarised): 36 s and 97 s (2,880-point k-mesh for the non-self-consistent bands) on 16 vCPUs (AMD EPYC).", "pymatgen, Ewald sums of magnetic dipoles: 1 s on 4 vCPUs (AMD EPYC).", "Together these used 36 vCPU-minutes."]}}